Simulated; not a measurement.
{"formula": "BiTe", "space_group": "P-3m1", "property": "Bader charges", "method": {"name": "r²SCAN+rVV10, with Bader's analysis of the density", "program": "our DFT code", "known_error": "In our tests on over 100 crystals, our DFT code's and VASP's mean charges of an element differed by 0.01 e in the median, and by about 0.3 e at most, in perchlorates, where our DFT code's match a calculation with all the electrons."}, "notes": ["Sites are numbered by element in the order of the structure's list, and are given only where an element's atoms differ by 0.05 e or more.", "A Bader charge is not an oxidation state: in a salt it's usually smaller, and in an alloy it also counts how the atoms share the space.", "Our own script averages the atoms' charges, and gives any maximum of the density on a bond between two like atoms of a non-metal or metalloid to those atoms.", "Electrons between the atoms, as in an electride, count as an atom's unless the density has a maximum there.", "The values leave out spin–orbit coupling."], "caution": "The crystal's structure or ground state is in some doubt; see the notes after the results.", "values": {"mean_charges_e": {"Bi": 0.53, "Te": -0.53}, "charges_of_unlike_sites_e": {"Bi1": 0.77, "Bi2": 0.74, "Bi3": 0.07, "Te1": -0.48, "Te2": -0.43, "Te3": -0.66}, "mean_basin_volumes_Å3": {"Bi": 30.3, "Te": 39.5}}, "structure": {"cell": {"a": 4.422, "c": 24.748}, "sites": [["Bi", "2c", 0, 0, 0.1278], ["Bi", "2d", "1/3", "2/3", 0.2911], ["Bi", "2d", "1/3", "2/3", 0.5335], ["Te", "2c", 0, 0, 0.3604], ["Te", "2d", "1/3", "2/3", 0.0593], ["Te", "2d", "1/3", "2/3", 0.7902]], "relaxed_in": "r²SCAN+rVV10", "starting_structure": "a measured one from the Crystallography Open Database"}, "ground_state": {"method": "r²SCAN+rVV10", "program": "our DFT code", "energy_above_hull_meV_per_atom": 3, "magnetic_order": "none"}, "notes_on_the_results": {"notes": ["The remaining notes are on the crystal's structure and ground state.", "The ground state's bands, in r²SCAN+rVV10, touch or overlap only slightly, and that functional can close a real gap.", "Spin–orbit coupling takes the ground state's density of states at the Fermi level from 0.02 to 0.07 per eV per atom."]}, "run_times": {"this_property": ["Our DFT code, r²SCAN+rVV10 single point with Bader charges (12 atoms, 144 k-points): 53 s on 4 vCPUs (Intel Xeon)."]}}